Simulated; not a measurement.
{"formula": "C10H18CoN2O8", "space_group": "P2_1/c", "property": "Bader charges", "method": {"name": "r²SCAN+rVV10, with Bader's analysis of the density", "program": "our DFT code", "known_error": "In our tests on over 100 crystals, our DFT code's and VASP's mean charges of an element differed by 0.01 e in the median, and by about 0.3 e at most, in perchlorates, where our DFT code's match a calculation with all the electrons."}, "notes": ["Sites are numbered by element in the order of the structure's list, and are given only where an element's atoms differ by 0.05 e or more.", "A Bader charge is not an oxidation state: in a salt it's usually smaller, and in an alloy it also counts how the atoms share the space.", "Our own script averages the atoms' charges, and gives any maximum of the density on a bond between two like atoms of a non-metal or metalloid to those atoms.", "The remaining notes are on the crystal's structure and ground state.", "Without a U, the gap in r²SCAN+rVV10 of a compound with moments on an open d shell can be several times too narrow.", "r²SCAN+rVV10 can choose the wrong magnetic order, or give one to a crystal that really has none."], "caution": "The crystal's structure or ground state is in some doubt; see the notes after the results.", "structure": {"cell": {"a": 8.293, "b": 11.827, "c": 7.879, "beta": 115.02}, "sites": [["N", "4e", 0.4243, 0.2163, 0.0242], ["H", "4e", 0.1181, 0.707, 0.5518], ["H", "4e", 0.1244, 0.6602, 0.7438], ["H", "4e", 0.1573, 0.2407, -0.065], ["H", "4e", 0.3249, 0.1244, 0.4153], ["H", "4e", 0.3128, 0.6835, 0.29], ["H", "4e", 0.3751, 0.6272, 0.5168], ["H", "4e", 0.4547, 0.5627, 0.3634], ["H", "4e", 0.47, 0.6613, 0.0904], ["H", "4e", 0.5285, 0.123, 0.6256], ["Co", "2a", 0, 0, 0], ["C", "4e", 0.007, 0.0354, 0.3823], ["C", "4e", 0.0352, 0.578, 0.9662], ["C", "4e", 0.2632, 0.177, -0.0103], ["C", "4e", 0.4205, 0.6428, 0.4075], ["C", "4e", 0.4526, 0.1657, 0.4923], ["O", "4e", 0.0168, 0.0808, 0.2437], ["O", "4e", 0.079, 0.6722, 0.9261], ["O", "4e", 0.1468, 0.6396, 0.6335], ["O", "4e", 0.233, 0.0767, 0.0146]], "relaxed_in": "r²SCAN+rVV10", "starting_structure": "a measured one from the Crystallography Open Database"}, "values": {"mean_charges_e": {"N": -1.31, "H": 0.2, "Co": 1.46, "C": 0.77, "O": -1.26}, "charges_of_unlike_sites_e": {"H1": 0.64, "H2": 0.64, "H3": 0.1, "H4": 0.08, "H5": 0.05, "H6": 0.08, "H7": 0.07, "H8": 0.04, "H9": 0.06, "C1": 0.87, "C2": 0.85, "C3": 1.5, "C4": 0.31, "C5": 0.32}, "mean_basin_volumes_Å3": {"N": 12.1, "H": 5.1, "Co": 9.2, "C": 8.5, "O": 15.9}}, "ground_state": {"method": "r²SCAN+rVV10", "program": "our DFT code", "energy_above_hull_meV_per_atom": 185, "magnetic_order": "ferromagnetic", "kind_of_order_is_decided_in_this_method": false}, "notes_on_the_results": {"notes": ["The basins leave out 3% of the cell, where the density is under 0.001 electrons per bohr³.", "The remaining notes are on the crystal's structure and ground state.", "The crystal's relaxation moved far from the starting structure.", "Its volume ends 6% smaller than in the measured structure from which it began. The calculation leaves out thermal and zero-point expansion.", "The magnetic order is undecided, since the lowest states are too close to rank with confidence. The spins lie 7.1 Å or more apart and hardly couple, so they would be paramagnetic at all but the lowest temperatures."]}, "run_times": {"this_property": ["Our DFT code, r²SCAN+rVV10 single point with Bader charges, with its SCF unconverged (78 atoms, 60 k-points, spin-polarised): 9.1 min on 16 vCPUs (AMD EPYC).", "Our DFT code, r²SCAN+rVV10 single point with Bader charges (78 atoms, 60 k-points, spin-polarised): 6.3 min on 32 vCPUs (AMD EPYC).", "Together these used 5.8 vCPU-hours."]}}